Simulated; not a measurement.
{"formula": "Ta2Nb3Mo2", "space_group": "C2/m", "property": "optical response and colour of a metal", "method": {"name": "r²SCAN", "program": "dft", "known_error": "In our tests on 21 metals, its reflectance near 633 nm missed the measured one by 4 percentage points in the median, but by 19 to 28 in copper, TiN and AuAl₂, and in an earlier test by 38 in VN."}, "notes": ["The spectrum is that of independent particles, without local fields or spin–orbit coupling. The free electrons' damping isn't calculated, but taken as 0.1 eV. The transitions between bands are smeared by 0.1 eV, and their lifetimes, which would smooth peaks and dips, are left out.", "A reflectance is a flat surface's at normal incidence, and the colour is that of its mirror reflection in daylight. They and ε are means over polarisations. The film is free-standing and has that mean ε, and the sunlight is AM1.5G. The sphere is far smaller than the wavelength, and a value for a range is a mean over photon energy.", "The lowest plasmon is taken as the first energy at which ε₁ rises through zero with an ε₂ under 2, or under 5 if that zero is sharp. The strongest peak of energy loss can lie far higher. Over 8 eV ε₁ often grazes zero, so the plasmon can be many eV wide, and another zero could have counted. Its energy hasn't been tested against measurement."], "caution": "The crystal's structure or ground state is in some doubt; see the notes after the results.", "values": {"unscreened_plasma_energy_of_free_electrons_eV": 6.03, "least_unscreened_plasma_energy_over_polarisations_eV": 5.87, "polarisation_of_plasmon_and_onset": "none, as they are those of the mean ε", "lowest_plasmon_eV": 10.58, "interband_onset_eV": null, "reflectance_percent": {"450 nm": 56, "550 nm": 56, "633 nm": 58, "650 nm": 59}, "permittivity_at_633_nm": {"ε1": -2.6, "ε2": 23}, "interband_ε2": {"0.5 eV": 111, "0.75 eV": 62, "1 eV": 38, "1.25 eV": 26, "1.5 eV": 23, "2 eV": 23, "3 eV": 21, "5 eV": 19}, "plasmonic_quality_−ε1/ε2_at_633_nm": 0.11, "colour_CIELAB": {"L*": 80, "a*": 2, "b*": 0, "C*": 2}, "sunlight_absorbed_by_an_opaque_piece_percent": 33, "daylight_through_a_10_nm_film_percent": 19, "width_of_hyperbolic_range_eV": 0.0, "absorption_of_a_small_sphere_in_water_um2_per_um3": {"400 to 700 nm": 11, "700 to 1350 nm": 4.2}, "mean_interband_ε2_from_800_to_2500_nm": 46}, "structure": {"cell": {"a": 9.894, "b": 4.527, "c": 5.422, "beta": 95.69}, "sites": [["Ta", "4i", 0.4227, 0, 0.7119], ["Nb", "2a", 0, 0, 0], ["Nb", "4i", 0.2845, 0, 0.1586], ["Mo", "4i", 0.1391, 0, 0.5738]], "relaxed_in": "r²SCAN", "starting_structure": "a calculated one from the Alexandria database"}, "ground_state": {"method": "r²SCAN", "program": "dft", "energy_above_hull_meV_per_atom": 27, "magnetic_order": "none"}, "notes_on_the_results": {"notes": ["The free electrons' plasma energy is 6.03 eV (6.3 at 20° from c, 6.0 at 26° from a and 5.9 along b). The mean ε₁ first rises through zero at 2.36 eV, but with an ε₂ of 22 that is too damped to count as a plasmon. The lowest zero that is sharp, or has little loss, is the plasmon at 10.58 eV.", "Up to 8 eV, the mean ε₂ of the transitions between bands has a local peak of 20 at 4.8 eV. It is already over 1 at 0.3 eV, the lowest energy that is looked at, so no onset is given. A clear window, in which it stays under 1 just above the plasmon, is looked for only where the plasmon lies under 5 eV.", "The absorption of a small sphere of it in water has no strong, clear peak between 0.5 and 5 eV, but rises to 27 μm² per μm³ by 5 eV. The sphere's plasmon needs ε₁ near −3.5 and a small ε₂.", "From 3.87 eV to 4.64 eV, ε₁ is negative for one polarisation and positive for another, and that is the widest of several such stretches. But to count as hyperbolic it has to be larger in size than ε₂ in both, and no such range is 0.05 eV wide. Within that stretch it comes nearest at 4.04 eV, where ε is −1.3 + 16i at 25° from a and 0.89 + 17i at 31° from c.", "The remaining notes are on the crystal's structure and ground state.", "Another structure of this formula, one from Alexandria in space group R-3m, lies 16 meV per atom below the crystal."]}, "run_times": {"this_property": ["r²SCAN single point with independent-particle optics (7 atoms, 512 k-points, 256-point k-mesh for the optics, 120 bands, k·p interpolation between the k-points): 2.7 min on 4 vCPUs (Intel Xeon)."]}}